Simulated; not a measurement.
{"formula": "Rb2GdCl5", "space_group": "Pnma", "property": "orbital make-up of the electronic states", "method": {"name": "r²SCAN+rVV10, with Löwdin's projections of the states", "program": "our DFT code", "known_error": "In our tests on 61 crystals, our DFT code and VASP agreed within 0.05 eV on a centre and 1 point on a share nine times in ten, but another choice of orbitals often changes a share by 10 to 60% of itself, and typically moves a centre by 0.1 eV, or by 0.3 for an early metal's d and 0.7 for a metal's p."}, "notes": ["Our DFT code projects the states on free atoms' orbitals, made orthogonal by Löwdin's method, and our own script averages over energy, so counts and shares are approximate.", "A shell's centre is the mean energy of the middle 80% of its filled states, over all its element's atoms, and its marks are the means around their 10% and 90% points. Its count includes its share of the bonds, so a formally empty shell has one too.", "r²SCAN puts Gd's filled 4f states about 3 eV too high, and its empty ones too low.", "Energies are from the valence-band top, and states are counted down to −12 eV, or −17 for Rb 4p, Gd 5d and Cl 3p. A shell may have gaps between its marks, so its centre is a mean and needn't be a level. Weight in a distant band can pull a mark far out, and the centre too.", "The shares of the highest filled and the lowest empty state are means over any states that are degenerate with them. Those within 0.3 eV can differ, since a flatter band nearby can outweigh that state.", "The rest of the states lies in shells that aren't named, such as most elements' outer s, or in no orbital, as between the atoms. Most metals' empty p shells aren't projected on, so their neighbours' counts and shares take in part of that weight.", "The d shell of Gd is wide enough to take in part of the neighbours' states, so its weight in the filled states can be too high.", "These states are calculated without spin–orbit coupling, which would split Gd 4f and Rb 4p.", "The remaining notes are on the crystal's structure and ground state.", "The gap of a halide in r²SCAN+rVV10 is typically 25 to 35% too narrow, by our tests.", "r²SCAN+rVV10 can choose the wrong magnetic order, or give one to a crystal that really has none."], "caution": "The crystal's structure or ground state is in some doubt; see the notes after the results.", "values": {"filled_shells": {"Rb 4p": {"electrons_per_atom": 6.0, "centre_eV": -8.18, "lower_mark_eV": -8.3, "upper_mark_eV": -8.1}, "Gd 5d": {"electrons_per_atom": 1.6, "centre_eV": null, "lower_mark_eV": null, "upper_mark_eV": -0.8}, "Gd 4f": {"electrons_per_atom": 7.1, "centre_eV": -3.15, "lower_mark_eV": -3.2, "upper_mark_eV": -3.0}, "Cl 3p": {"electrons_per_atom": 5.6, "centre_eV": -1.07, "lower_mark_eV": -2.2, "upper_mark_eV": -0.2}}, "shares_within_0.3_eV_of_the_valence_band_top_percent": {"Cl 3p": 97, "Gd 5d": 1, "the rest": 2}, "shares_within_0.3_eV_of_the_conduction_band_bottom_percent": {"Gd 4f": 98, "Cl 3p": 1, "the rest": 1}, "shares_of_the_highest_filled_state_percent": {"Cl 3p": 97, "Gd 5d": 1, "the rest": 2}, "shares_of_the_lowest_empty_state_percent": {"Gd 4f": 98, "the rest": 1}, "other_spins_edge_below_the_valence_band_top_eV": 0.02, "other_spins_edge_above_the_conduction_band_bottom_eV": 1.19, "top_and_bottom_have_opposite_spins": true}, "structure": {"cell": {"a": 12.864, "b": 8.77, "c": 8.068}, "sites": [["Rb", "8d", 0.1698, 0.0088, 0.0677], ["Gd", "4c", 0.0053, 0.25, 0.5722], ["Cl", "4c", 0.0104, 0.25, 0.9093], ["Cl", "4c", 0.1808, 0.25, 0.3923], ["Cl", "4c", 0.3014, 0.25, 0.8517], ["Cl", "8d", 0.0672, 0.5448, 0.6674]], "relaxed_in": "r²SCAN+rVV10", "starting_structure": "a calculated one from the Materials Project"}, "ground_state": {"method": "r²SCAN+rVV10", "program": "our DFT code", "energy_above_hull_meV_per_atom": 0, "magnetic_order": "ferromagnetic", "kind_of_order_is_decided_in_this_method": false}, "notes_on_the_results": {"notes": ["Part of Gd 5d lies far down, among the s bands, which pull its lower mark down to −13.3 eV, and can pull its centre too, which comes out at −3.37 eV, so neither is given as a value.", "The highest energy at which Rb 4p holds most of the states is −8.03 eV, and the next band begins 4.80 eV above that.", "The remaining notes are on the crystal's structure and ground state.", "The magnetic order is undecided, since the lowest states are too close to rank with confidence."]}, "run_times": {"this_property": ["Our DFT code, r²SCAN+rVV10 single point with density of states (32 atoms, 3×3×3 k-mesh, 245-point k-mesh for the density of states, spin-polarised): 4.5 min on 16 vCPUs (Intel Xeon)."]}}